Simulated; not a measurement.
{"material": "amorphous SiO₂/largely crystalline HfO₂ with an oxide layer of 75% B and 25% Pm", "family": "dipole layers between amorphous silica and largely crystalline hafnia", "design": {"dopant": "B", "codopant": "Pm", "share": 25}, "added_cations_1e14_per_cm2": {"B": 5.44, "Pm": 1.81}, "method": "Learned potentials made this structure. NEP89 quenched the two films, and PET-MAD relaxed them, and then, with every mass set to 25 u, melted the middle of the stack at 5000 K, held it at 3200 K for 4.5 ps, cooled it to 1400 K in 9 ps and then to 100 K, and relaxed it. r²SCAN in our DFT code at 500 eV (PAW, Γ point, dipole correction) then relaxed it for up to 12 steps, towards 0.12 eV/Å. Atoms tagged 0 stayed where the potentials put them, and those tagged 2 moved as one body. The undoped stacks' and crystalline oxides' values were calculated beforehand in our DFT code, with the same PAW files. A threshold shift is the vacuum step of a blank, which is the same stack with a layer of HfO₂, less this stack's. The learned potential is poor for open 4f shells, so it melted La in place of Pm, and only the DFT relaxation tells the two apart. There Pm is trivalent, with its 4f electrons held in the core, so their levels are left out of the gap.", "check_against_measurements": "This method missed its check: for six elements, differences between mean shifts were 0.32 V off, where 0.25 was allowed and predicting no change gives 0.44. That supports a large change's direction, and not its size. The other quantities are unchecked. No measured shift was compared for B. No measured shift was compared for Pm.", "limits": "There is no silicon channel, gate metal or fixed charge, and the layer was put at the interface by hand. The potentials have no explicit long-range electrostatics. PET-MAD's energies favour large dipoles more than r²SCAN's do, so it probably exaggerates differences between layers. The slab's free faces can set its gap. The melt's height is fixed by an assumed volume for each oxide, which the added thickness mostly repeats.", "note": "This is one small glass. Its step scatters from glass to glass by 0.6 to 1.2 V, depending on the layer, so only the mean of many is a prediction. A state's shares are as our DFT code divides it among the atoms, and another division would give other shares.", "caution": "Some of these results are doubtful; see the notes after them.", "zero_of_the_shifts": "The blank only adds HfO₂ to HfO₂, which should shift nothing, yet its vacuum step lies 0.26 ± 0.05 V from that of the stack with no layer, for an unknown cause. So the zero of these shifts is unsure by about that much, and those from the blank were mostly more negative than the measured ones.", "threshold_shift_of_all_cells_V": {"mean": -0.311, "standard_error": 0.077, "cells": 128, "mean_from_the_stack_with_no_layer": -0.047}, "r2SCAN": {"vacuum_step_hafnia_less_silica_eV": 0.438, "slab_gap_eV": 3.961, "highest_filled_state_shares": {"Si": 0.0, "O": 0.96, "Hf": 0.04, "B": 0.0, "Pm": 0.0}, "lowest_empty_state_shares": {"Si": 0.0, "O": 0.4, "Hf": 0.54, "B": 0.01, "Pm": 0.04}, "threshold_shift_V": -0.835, "largest_force_left_eV_per_angstrom": 0.109, "dopants": {"B": {"effective_coordination_number": 3.11, "oxygen_bond_angstrom": 1.391, "share_of_its_oxygens_on_Si": 0.24, "share_of_its_oxygens_on_Hf": 0.65}, "Pm": {"effective_coordination_number": 6.62, "oxygen_bond_angstrom": 2.451, "share_of_its_oxygens_on_Si": 0.27, "share_of_its_oxygens_on_Hf": 0.73}}, "Si_O_Si_bridges": 43, "oxygens_on_one_Si": 10, "O_O_bonds": 0}, "structure_from_the_learned_potentials": {"cell_angstrom": [10.5, 10.5, 30.0], "elements": "Si O O Si Si Si Si O O Si Si O Si O O O O O O Si O O Si O O O O Si O Si O Si O O O O O O Si O O O Si O Si O Si Si O Si O Si Si O O Si O O O O O O O Si O Si O O O O O O O O O O Hf O O O O O O Hf Hf O Hf Hf Hf Hf O Hf O O Hf Hf Hf O O O O O O Hf Hf O O O O O O O Hf O O Hf O O O O O Hf O Hf O O O O O O O Hf O Hf O Hf Hf O O O Hf O Hf Hf O O B O O Pm O Pm O B B B B O B O O O O O", "tags": "11100111110010101000110110011010100010101011100001110010100110110111010111121121121111111211121121112122112111212211122121112212122112112111221111111111111111111111", "positions_angstrom": [[0.203, 1.094, 12.866], [4.096, 4.344, 10.894], [3.268, 8.075, 11.773], [3.596, 3.694, 6.76], [5.059, 10.08, 8.58], [8.195, 2.922, 12.423], [6.998, 5.399, 13.536], [10.052, 10.179, 12.452], [9.682, 2.273, 12.527], [1.823, 7.402, 11.452], [6.963, 6.134, 8.347], [6.933, 4.547, 8.638], [9.922, 9.358, 11.058], [4.485, 0.013, 5.369], [7.048, 1.886, 12.831], [4.47, 0.942, 7.884], [1.648, 1.281, 12.092], [0.477, 1.61, 8.027], [4.698, 9.013, 7.432], [1.615, 8.083, 7.219], [3.503, 4.579, 15.634], [10.175, 5.765, 9.492], [4.222, 6.594, 6.713], [8.124, 4.246, 13.375], [8.031, 3.538, 10.906], [10.227, 4.294, 7.369], [6.672, 10.283, 8.746], [4.408, 9.147, 11.406], [4.047, 2.487, 12.716], [5.058, 1.201, 6.366], [7.388, 2.534, 17.629], [3.952, 9.093, 5.968], [9.924, 10.425, 9.837], [4.401, 7.62, 5.432], [2.312, 8.982, 6.01], [0.42, 6.954, 7.146], [7.257, 6.549, 12.405], [8.428, 6.353, 7.645], [4.283, 3.159, 9.762], [5.656, 6.439, 7.455], [0.772, 8.478, 10.866], [4.059, 3.789, 8.307], [3.213, 1.394, 11.781], [3.358, 1.903, 10.259], [7.226, 3.246, 9.553], [4.502, 2.638, 5.916], [7.608, 0.792, 7.847], [0.862, 3.185, 7.844], [8.03, 2.126, 8.719], [7.169, 7.64, 11.215], [10.473, 8.946, 17.658], [0.916, 5.032, 10.252], [9.959, 5.845, 7.885], [2.048, 3.235, 6.744], [8.557, 8.481, 11.12], [10.395, 0.1, 8.281], [6.861, 6.984, 9.753], [1.39, 3.783, 9.271], [3.802, 5.15, 6.111], [4.273, 9.612, 9.877], [4.072, 0.05, 12.219], [8.996, 0.065, 7.418], [0.762, 3.923, 17.222], [4.22, 4.132, 12.484], [0.916, 9.347, 8.02], [8.308, 1.784, 16.48], [5.785, 2.6, 9.915], [6.745, 8.465, 15.886], [6.688, 1.162, 6.531], [2.054, 6.196, 10.385], [2.917, 7.122, 7.628], [5.911, 8.624, 11.668], [6.841, 2.738, 19.929], [0.356, 6.677, 17.026], [9.041, 0.676, 17.515], [6.797, 0.312, 24.631], [6.621, 6.462, 16.996], [9.89, 8.383, 15.475], [8.727, 6.088, 22.99], [3.411, 2.993, 17.904], [1.87, 3.075, 14.718], [9.991, 4.048, 22.249], [1.449, 3.657, 20.045], [1.274, 9.829, 19.044], [9.999, 4.7, 15.97], [7.032, 5.892, 15.054], [3.029, 10.02, 16.474], [8.17, 4.19, 18.989], [0.299, 2.452, 21.345], [5.325, 5.888, 23.5], [9.701, 5.425, 19.707], [5.656, 2.345, 21.73], [6.314, 8.378, 20.665], [3.638, 9.48, 23.458], [8.228, 0.997, 19.4], [10.379, 5.971, 21.687], [7.664, 7.666, 22.284], [6.815, 5.6, 19.107], [5.562, 4.672, 13.148], [2.99, 8.952, 18.365], [6.71, 4.89, 24.474], [8.094, 7.874, 17.874], [0.43, 7.589, 22.754], [5.557, 9.931, 23.44], [5.332, 6.562, 20.246], [6.447, 5.993, 21.823], [7.471, 2.755, 22.541], [8.44, 5.175, 17.208], [1.392, 1.015, 20.174], [3.848, 7.517, 21.298], [2.049, 2.552, 22.375], [9.095, 7.597, 20.844], [2.802, 0.623, 22.203], [6.123, 7.959, 23.61], [7.603, 0.62, 15.581], [9.763, 7.293, 18.843], [4.3, 2.557, 20.256], [6.443, 0.344, 21.823], [4.683, 4.175, 22.477], [6.418, 0.308, 19.007], [3.571, 6.62, 24.002], [3.037, 4.235, 21.191], [5.222, 4.903, 17.166], [8.545, 9.322, 16.488], [8.606, 9.346, 22.902], [9.95, 0.88, 22.346], [1.807, 8.422, 16.078], [8.962, 2.476, 24.58], [9.567, 10.122, 19.944], [1.898, 5.714, 21.968], [4.518, 1.366, 23.027], [1.626, 2.574, 18.349], [9.471, 2.595, 19.675], [8.24, 1.004, 23.461], [3.745, 5.378, 19.677], [10.216, 9.297, 21.74], [8.364, 4.131, 23.675], [0.844, 8.075, 20.006], [1.596, 0.673, 17.483], [3.737, 10.307, 20.664], [2.521, 7.747, 22.758], [1.516, 9.678, 22.506], [4.962, 9.459, 19.416], [5.216, 2.182, 18.343], [0.161, 5.177, 14.165], [2.942, 0.982, 15.037], [4.653, 4.044, 16.268], [0.478, 4.7, 11.794], [0.643, 1.081, 14.436], [5.556, 1.15, 14.32], [2.958, 4.672, 13.351], [3.102, 6.48, 17.539], [5.183, 7.56, 18.434], [5.38, 8.418, 15.646], [1.832, 1.701, 14.759], [2.763, 4.085, 14.582], [0.594, 5.526, 12.928], [4.783, 7.244, 15.969], [0.458, 8.075, 16.41], [4.44, 0.432, 17.706], [4.673, 9.516, 15.248], [1.157, 6.78, 12.787], [5.185, 2.815, 16.028], [9.181, 2.874, 15.737]]}, "structure_after_r2SCAN": {"cell_angstrom": [10.5, 10.5, 30.0], "elements": "Si O O Si Si Si Si O O Si Si O Si O O O O O O Si O O Si O O O O Si O Si O Si O O O O O O Si O O O Si O Si O Si Si O Si O Si Si O O Si O O O O O O O Si O Si O O O O O O O O O O Hf O O O O O O Hf Hf O Hf Hf Hf Hf O Hf O O Hf Hf Hf O O O O O O Hf Hf O O O O O O O Hf O O Hf O O O O O Hf O Hf O O O O O O O Hf O Hf O Hf Hf O O O Hf O Hf Hf O O B O O Pm O Pm O B B B B O B O O O O O", "tags": "11100111110010101000110110011010100010101011100001110010100110110111010111121121121111111211121121112122112111212211122121112212122112112111221111111111111111111111", "positions_angstrom": [[0.292, 1.067, 12.851], [4.142, 4.36, 10.867], [3.335, 8.08, 11.764], [3.596, 3.694, 6.76], [5.059, 10.08, 8.58], [8.29, 2.894, 12.385], [7.118, 5.376, 13.456], [10.119, 10.157, 12.447], [9.782, 2.245, 12.476], [1.892, 7.416, 11.421], [6.963, 6.134, 8.347], [6.933, 4.547, 8.638], [9.982, 9.356, 11.047], [4.485, 0.013, 5.369], [7.132, 1.877, 12.78], [4.47, 0.942, 7.884], [1.744, 1.231, 12.084], [0.477, 1.61, 8.027], [4.698, 9.013, 7.432], [1.615, 8.083, 7.219], [3.551, 4.562, 15.604], [10.198, 5.781, 9.486], [4.222, 6.594, 6.713], [8.255, 4.237, 13.31], [8.109, 3.53, 10.873], [10.227, 4.294, 7.369], [6.672, 10.283, 8.746], [4.48, 9.146, 11.406], [4.158, 2.486, 12.69], [5.058, 1.201, 6.366], [7.489, 2.446, 17.487], [3.952, 9.093, 5.968], [9.957, 10.439, 9.84], [4.401, 7.62, 5.432], [2.312, 8.982, 6.01], [0.42, 6.954, 7.146], [7.376, 6.541, 12.344], [8.428, 6.353, 7.645], [4.317, 3.164, 9.757], [5.656, 6.439, 7.455], [0.839, 8.493, 10.838], [4.059, 3.789, 8.307], [3.303, 1.392, 11.781], [3.402, 1.906, 10.256], [7.25, 3.253, 9.556], [4.502, 2.638, 5.916], [7.608, 0.792, 7.847], [0.862, 3.185, 7.844], [8.03, 2.126, 8.719], [7.236, 7.644, 11.184], [10.638, 8.859, 17.501], [0.955, 5.055, 10.228], [9.959, 5.845, 7.885], [2.048, 3.235, 6.744], [8.618, 8.483, 11.072], [10.395, 0.1, 8.281], [6.877, 7.0, 9.732], [1.39, 3.783, 9.271], [3.802, 5.15, 6.111], [4.292, 9.598, 9.876], [4.19, 0.062, 12.203], [8.996, 0.065, 7.418], [0.836, 3.751, 17.106], [4.32, 4.131, 12.45], [0.916, 9.347, 8.02], [8.398, 1.71, 16.322], [5.815, 2.603, 9.918], [6.906, 8.407, 15.724], [6.688, 1.162, 6.531], [2.096, 6.22, 10.332], [2.917, 7.122, 7.628], [5.982, 8.62, 11.647], [6.914, 2.709, 19.77], [0.553, 6.574, 16.935], [9.151, 0.595, 17.336], [6.881, 0.26, 24.463], [6.745, 6.428, 16.894], [10.032, 8.211, 15.343], [8.81, 6.036, 22.823], [3.552, 2.9, 17.728], [2.017, 3.011, 14.618], [10.075, 3.996, 22.081], [1.55, 3.585, 19.879], [1.443, 9.748, 18.9], [10.121, 4.623, 15.892], [7.147, 5.868, 14.962], [3.182, 9.91, 16.294], [8.273, 4.133, 18.853], [0.385, 2.408, 21.194], [5.408, 5.836, 23.332], [9.806, 5.369, 19.56], [5.736, 2.313, 21.581], [6.39, 8.322, 20.503], [3.721, 9.428, 23.291], [8.341, 0.932, 19.233], [10.461, 5.919, 21.537], [7.747, 7.614, 22.116], [6.935, 5.559, 18.968], [5.684, 4.67, 13.052], [3.117, 8.823, 18.175], [6.793, 4.838, 24.306], [8.238, 7.842, 17.727], [0.513, 7.537, 22.587], [5.641, 9.879, 23.272], [5.423, 6.493, 20.081], [6.535, 5.936, 21.652], [7.554, 2.703, 22.373], [8.56, 5.124, 17.086], [1.468, 0.973, 19.983], [3.953, 7.432, 21.152], [2.132, 2.499, 22.207], [9.184, 7.544, 20.679], [2.885, 0.571, 22.035], [6.206, 7.907, 23.443], [7.659, 0.575, 15.419], [9.898, 7.245, 18.71], [4.372, 2.46, 20.103], [6.526, 0.292, 21.655], [4.766, 4.123, 22.309], [6.501, 0.276, 18.904], [3.654, 6.568, 23.834], [3.113, 4.203, 21.015], [5.344, 4.874, 17.028], [8.707, 9.235, 16.309], [8.689, 9.294, 22.734], [10.033, 0.828, 22.178], [1.963, 8.3, 15.91], [9.045, 2.423, 24.412], [9.672, 10.051, 19.757], [1.981, 5.662, 21.8], [4.601, 1.314, 22.859], [1.784, 2.458, 18.224], [9.541, 2.532, 19.544], [8.323, 0.952, 23.293], [3.825, 5.332, 19.483], [10.303, 9.252, 21.582], [8.447, 4.079, 23.508], [0.957, 8.023, 19.878], [1.771, 0.557, 17.326], [3.747, 10.214, 20.448], [2.604, 7.695, 22.59], [1.599, 9.626, 22.339], [5.06, 9.393, 19.258], [5.344, 2.092, 18.225], [0.341, 5.13, 14.13], [3.072, 0.906, 14.888], [4.738, 4.006, 16.169], [0.563, 4.699, 11.765], [0.742, 1.042, 14.413], [5.638, 1.154, 14.259], [3.071, 4.682, 13.314], [3.295, 6.473, 17.335], [5.305, 7.494, 18.266], [5.547, 8.403, 15.468], [1.96, 1.645, 14.68], [2.854, 4.065, 14.528], [0.712, 5.517, 12.895], [4.898, 7.261, 15.811], [0.623, 7.948, 16.27], [4.57, 0.327, 17.539], [4.876, 9.517, 15.042], [1.247, 6.779, 12.753], [5.284, 2.8, 15.841], [9.264, 2.815, 15.595]]}, "notes_on_the_results": {"known_limit": "Where our DFT code holds a lanthanide's 4f shell in the core, it uses pslibrary's PAW files with an added f projector. That projector was set by agreement with VASP, so a repeat in VASP isn't wholly independent. "}, "run_times": ["melt and quench of 2 cells with the learned potential PET-MAD, 64 runs (164 atoms): 3,337 to 7,454 s each on 4 vCPUs (AMD EPYC).", "r²SCAN relaxation in our DFT code, 128 runs (164 atoms): 127 to 736 s each on 16 vCPUs (AMD EPYC, Intel Xeon).", "HSE06 single point in our DFT code, 4 runs (164 atoms): 388 to 731 s each on 16 vCPUs (AMD EPYC, Intel Xeon)."]}